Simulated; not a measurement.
{"formula": "CuAlTeSe", "space_group": "I2_12_12_1", "property": "large polarons", "method": {"name": "r²SCAN, by Fröhlich's model and Feynman's solution of it, from the band masses, the Born charges and the vibrations at Γ", "program": "dft", "known_error": "In our tests on six simple semiconductors and halides, the electrons' coupling lay within 20% of the value that follows from measurements in five (listed by Devreese, arXiv:cond-mat/0004497) and was half of it in CuCl (whose measured phonon we took from memory), and holes, edges of d or f bands and compounds of Pb, Bi or Po weren't tested."}, "notes": ["Spin–orbit coupling is left out. Where an edge is made of the levels of Te or Se, other than s levels, it can change that carrier's mass severalfold, and the other values change with the mass.", "Masses are in electron masses, at the polar phonons' energy from each band edge, and α is the Fröhlich coupling. The model leaves out short-range forces, which can trap a carrier whatever its α.", "The remaining notes are on the crystal's structure and ground state.", "r²SCAN puts Cu's and Ag's filled d levels too high, so such a compound's gap is typically 0.6 to 1.1 eV too narrow, and can close.", "With spin–orbit coupling a gap in r²SCAN is usually too narrow, so it needn't be nearer the real one than the gap without."], "caution": "Some of these results are doubtful; see the notes after them.", "values": {"electron_frohlich_coupling": 0.201, "electron_polaron_binding_meV": 7.4, "electron_polaron_mass_m_e": 0.19, "hole_frohlich_coupling": 0.401, "hole_polaron_binding_meV": 15, "hole_polaron_mass_m_e": 0.83, "mean_longitudinal_polar_phonon_meV": 37}, "structure": {"cell": {"a": 5.835, "b": 5.831, "c": 11.495}, "sites": [["Cu", "4c", 0, 0.25, 0.1362], ["Al", "4c", 0, 0.25, 0.6341], ["Te", "4b", 0.25, 0.0091, 0], ["Se", "4a", 0.7447, 0, 0.25]], "relaxed_in": "r²SCAN", "starting_structure": "a calculated one from the Open Quantum Materials Database"}, "ground_state": {"method": "r²SCAN", "program": "dft", "energy_above_hull_meV_per_atom": 26, "magnetic_order": "none"}, "notes_on_the_results": {"notes": ["ε∞ is 7.84 and ε₀ is 9.70, and 1/ε∞ − 1/ε₀, as a mean over directions, is 0.0245. The longitudinal polar modes that screen most lie between 21 and 44 meV.", "Electrons, at Γ: the conductivity mass is 0.18, and α uses ⟨√m⟩² = 0.18. Summed over the polar modes, α is 0.20, and with a mean phonon of 37 meV the length √(ħ/2mω) is 24.1 Å. The polaron is bound by 7.4 meV, and its mass is 0.19.", "Holes, at Γ: the conductivity mass is 0.77, and α uses ⟨√m⟩² = 0.71, over 2 bands. Summed over the polar modes, α is 0.40, and with a mean phonon of 37 meV the length √(ħ/2mω) is 12.1 Å. The polaron is bound by 14.9 meV, and its mass is 0.83. By direction and band, the masses run from about 0.18 to 2.4 or more, so one mass stands for them only roughly.", "Each band within 0.12 eV of an edge is calculated out to 0.4 Å⁻¹ from it, and interpolated smoothly between the calculated directions. The conductivity mass is from the carriers' mean squared speed in those bands, by Boltzmann's weights. Their kT is set to two fifths of the phonons' energy, so that a parabolic band's current would be carried at that energy.", "For the coupling and the range of masses, a band is taken as a parabola in each direction, which understates α and the polaron's mass where it flattens further out. Where it doesn't reach the phonons' energy, the parabola is fitted where it comes nearest to that, and is rough. In the coupling, a split-off band counts by its Boltzmann factor at 300 K, or is left out if it's over 0.04 eV away and flat in some direction. A polaron's mass is the conductivity mass times the factor that Feynman's whole solution gives for the ellipsoid that best fits its band.", "With so narrow a calculated gap, ε∞ and a light band's mass can be far off, and the polarons' values with them."]}, "run_times": {"this_property": ["r²SCAN DFPT Γ-point phonons, permittivity and Born charges with their ground state (8 atoms, 128 k-points, further k-points of its own for the field's response): 75 s on 16 vCPUs (AMD EPYC).", "r²SCAN single point with band energies, 2 runs (8 atoms, 48 k-points): 13 s (bands at 5 k-points) and 23 s (bands at 56 k-points) on 4 vCPUs (AMD EPYC).", "Together these used 22 vCPU-minutes."]}}